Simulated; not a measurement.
{"formula": "SrTiVO5", "space_group": "C2/c", "property": "surface energy and work function", "of": {"face": "(1 1 0)", "termination": "O, with SrV at 0.27 Å beneath it as cut"}, "method": {"name": "r²SCAN on a slab", "program": "dft"}, "notes": ["The cut breaks 10.0 Sr–O (2.55 to 2.57 Å) and 5.0 V–O (1.77 Å) bonds per nm², besides 5.0 Sr–O (3.27 Å) contacts, for the two new faces together.", "In r²SCAN+U (U = 1.4 eV on Ti and 1 eV on V) the crystal has a gap of 0.36 eV. Here it's relaxed and cut without the U, which our slabs keep only for closed shells, or for magnets with a clear gap. The slab's d or f electrons may still have settled in other orbitals than the crystal's, which isn't checked directly.", "The slab is bare and stoichiometric. A learned potential (PET-OMat) chose its cut and starting positions, from which r²SCAN relaxed it.", "The remaining notes are on the crystal's structure and ground state.", "Without a U, r²SCAN can turn an insulating oxide or halide with moments into a metal.", "r²SCAN can give a metal moments that are too large, or that the real one lacks, and can choose the wrong order."], "caution": "Some of these results are doubtful; see the notes after them.", "values": {"surface_energy_J_per_m2": null, "work_function_eV": null}, "structure": {"cell": {"a": 6.714, "b": 9.227, "c": 7.216, "beta": 111.97}, "sites": [["Sr", "4e", 0, 0.3265, 0.25], ["Ti", "4a", 0, 0, 0], ["V", "4e", 0, 0.682, 0.25], ["O", "4e", 0, 0.059, 0.25], ["O", "8f", 0.0922, 0.2016, 0.6012], ["O", "8f", 0.1875, 0.4382, 0.9175]], "relaxed_in": "r²SCAN", "starting_structure": "a calculated one from the Alexandria database", "slab": {"atoms": 48, "thickness_A": 15.5, "surface_cell": {"a": 5.71, "b": 7.22, "gamma": 102.7}}}, "ground_state": {"method": "r²SCAN", "program": "dft", "energy_above_hull_meV_per_atom": 53, "magnetic_order": "ferromagnetic", "kind_of_order_is_decided_in_this_method": false}, "notes_on_the_results": {"notes": ["The slab, or the cell that it's set against, may not have kept the crystal's state of spins and orbitals. So its figures are unreliable, and none is given as a value.", "The remaining notes are on the crystal's structure and ground state.", "The magnetic order is undecided, since the lowest states are too close to rank with confidence.", "The gap depends on the order: in r²SCAN and on the same k-points, another state, with opposed spins and no net moment, has a gap of 0.23 eV."], "on_the_method": {"known_error": "None applies, since it gives no value."}}, "run_times": {"this_property": ["The learned potential PET-OMat, first guess at the structure, which DFT may not use (16 atoms): 16 s on 4 vCPUs (AMD EPYC).", "The learned potential PET-OMat, screening and relaxations of candidate slabs, 3 runs (at most 96 atoms): from 2.4 min (1 face) to 7.9 min (14 faces) on 16 vCPUs, summing to 13 min.", "r²SCAN relaxation in a fixed cell, 5 runs (spin-polarised, cell with vacuum): from 4.9 min (64 atoms, 20 k-points, 7 steps) to 13 min (64 atoms, 28 k-points, 8 steps) on 16 vCPUs (Intel Xeon), summing to 41 min.", "r²SCAN single point, 8 runs (spin-polarised): from 95 s (16 atoms, 1,008 k-points) to 11 min (64 atoms, 50 k-points, cell with vacuum) on 16 vCPUs (Intel Xeon), summing to 40 min.", "r²SCAN single point with band energies, 2 runs (64 atoms, spin-polarised, cell with vacuum): 4.5 min (48 k-points, bands at 14 k-points) and 9.4 min (50 k-points, bands at 22 k-points) on 16 vCPUs (Intel Xeon).", "Together these used 29 vCPU-hours.", "These runs were for 5 cuts of its faces together."]}}